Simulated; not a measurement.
{"formula": "Bi2MnTe4", "space_group": "R-3m", "property": "the optical frequencies, with the atoms that move in each", "method": {"name": "lattice dynamics at Γ, starting from the crystal as relaxed in B3LYP", "program": "our DFT code", "as_run": ["Our DFT code calculated the vibrations at Γ by perturbation theory in B3LYP, for the relaxed crystal, in its magnetic order. The force constants come from a coarser k-mesh than usual, on which soft polar vibrations come out too soft."], "in_general": "The harmonic frequencies at the zone centre of the primitive cell are calculated in the ground state's own method and magnetic order, for a metal or an insulator. They leave out the longitudinal shift, anharmonicity and the rest of the zone, so they can't show that a crystal is stable. Against 15 or more crystals' measurements, r²SCAN's and HSE06's highest frequency was typically 2 or 3% off, more if soft. Our DFT code gives the force constants, or VASP the forces on displaced atoms, from which our own scripts take them. The scripts impose the crystal's symmetry and the acoustic sum rule, and find the modes."}, "notes": ["Our DFT code calculated the vibrations at Γ by perturbation theory in B3LYP, for the relaxed crystal, in its magnetic order. The force constants come from a coarser k-mesh than usual, on which soft polar vibrations come out too soft."], "caution": "Some of these results are doubtful; see the notes after them.", "values": {"lowest_optical_vibration_at_Γ_in_cm⁻¹": null, "highest_vibration_at_Γ_without_the_longitudinal_shift_in_cm⁻¹": null}, "structure": {"cell": {"a": 4.427, "c": 54.982}, "sites": [["Bi", "6c", 0, 0, 0.4019], ["Mn", "3a", 0, 0, 0], ["Te", "6c", 0, 0, 0.0996], ["Te", "6c", 0, 0, 0.3045]], "relaxed_in": "B3LYP", "starting_structure": "a measured one from the Crystallography Open Database"}, "notes_on_the_results": {"notes": ["This tool's values are printed only as calculated, and are too unsure to count as results. It has a soft vibration that may be polar, which may need a finer k-mesh than is used for a cell of this size.", "Optical vibrations at Γ in cm⁻¹, each with the element that has the largest share of its kinetic energy: 22 (×2, 67% Bi), 35 (×2, 56% Te), 37 (×2, 82% Te), 39 (53% Bi), 77 (×2, 62% Mn), 86 (78% Te), 103 (×2, 85% Te), 112 (×2, 56% Te), 114 (99% Te), 139 (48% Te), 145 (54% Te), 151 (63% Mn). In a polar crystal these are the transverse frequencies.", "Each element's frequency in cm⁻¹, if one of its atoms moved in every primitive cell, all in step, with the other atoms held, as a root mean square over sites and directions: Bi 70, Mn 107 and Te 84. The root mean square of all the frequencies at Γ, with the three acoustic ones as zero, is 84 cm⁻¹."], "on_the_method": {"caveats": ["Its layers, chains or molecules are all but unbound in this functional, so its volume probably depends on where the relaxation stopped."]}}, "run_times": {"this_calculation": ["Our DFT code, B3LYP DFPT Γ-point phonons with their ground state (14 atoms, 16 k-points, spin-polarised): 2.2 h on 32 vCPUs (AMD EPYC)."]}}